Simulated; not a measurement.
{"formula": "Cu2Au7Ga2", "space_group": "C2/m", "property": "electric field gradients and quadrupole couplings", "method": {"name": "r²SCAN", "program": "dft", "known_error": "These runs use's own PAW data, which differ from the ground state's."}, "notes": ["The gradients are for atoms at rest. Vzz is the tensor's principal value of largest size. A coupling is the size of eQVzz/h, for the isotope's tabulated quadrupole moment Q (Stone, IAEA, INDC(NDS)-0833, 2021). A site's number counts its element's sites in the structure's order.", "Spin–orbit coupling is left out, which can move the gradients at and beside Au. In our tests it moved some heavy elements' by next to nothing, and Bi's in Bi₂Se₃ by over half."], "caution": "Some of these results are doubtful; see the notes after them.", "values": {"sites": {"Cu": {"Vzz_1e21_V_per_m2": 1.94, "asymmetry": 0.73, "isotope": "63Cu", "quadrupole_coupling_size_MHz": 10.3, "highest_NQR_line_MHz": 5.61}, "Au1": {"Vzz_1e21_V_per_m2": 21.3, "asymmetry": 0.09, "Vzz_axis": "at 49° to its shortest bond (to Ga)", "isotope": "197Au", "quadrupole_coupling_size_MHz": 281, "highest_NQR_line_MHz": 141}, "Au2": {"Vzz_1e21_V_per_m2": 10.6, "asymmetry": 0.64, "Vzz_axis": "along c", "isotope": "197Au", "quadrupole_coupling_size_MHz": 140, "highest_NQR_line_MHz": 74.8}, "Au3": {"Vzz_1e21_V_per_m2": 7.65, "asymmetry": 0.45, "Vzz_axis": "at 79° to its shortest bond (to Ga)", "isotope": "197Au", "quadrupole_coupling_size_MHz": 101, "highest_NQR_line_MHz": 52.3}, "Ga": {"Vzz_1e21_V_per_m2": 3.73, "asymmetry": 0.95, "isotope": "69Ga", "quadrupole_coupling_size_MHz": 15.4, "highest_NQR_line_MHz": 8.78}}}, "structure": {"cell": {"a": 7.801, "b": 8.527, "c": 5.862, "beta": 109.18}, "sites": [["Cu", "4g", 0, 0.2449, 0], ["Au", "2c", 0, 0, 0.5], ["Au", "4i", 0.3941, 0, 0.719], ["Au", "8j", 0.1733, 0.2852, 0.6872], ["Ga", "4i", 0.1811, 0, 0.9899]], "relaxed_in": "r²SCAN", "starting_structure": "a calculated one from the Alexandria database"}, "ground_state": {"method": "r²SCAN", "program": "dft", "energy_above_hull_meV_per_atom": 85, "magnetic_order": "none"}, "notes_on_the_results": {"notes": ["At Au2, a coarser mesh of k-points changes the gradient by 6%.", "At Au3, a coarser mesh of k-points changes the gradient by 7%.", "By Löwdin's projections in the DFT code, Au1's d orbitals hold 9.74 electrons, and dxy + dx²−y² − (dxz + dyz)/2 − dz² is −0.04, with z along the axis of Vzz; Au2's d orbitals hold 9.73 electrons, and dxy + dx²−y² − (dxz + dyz)/2 − dz² is +0.01, with z along the axis of Vzz; Au3's d orbitals hold 9.72 electrons, and dxy + dx²−y² − (dxz + dyz)/2 − dz² is −0.02, with z along the axis of Vzz. These counts move charge from anions to cations, so they compare only between sites with like neighbours, and to about 0.03 electron. A positive imbalance makes Vzz more positive, but uneven p orbitals, which aren't counted, often outweigh it.", "The gradient at Au1, Au2 and Au3 is less sure than the known error says. Those of linear gold(I) were 11 to 38% too small, and those of square-planar gold(III) up to 1.9 mm/s off, most of all where the measured one is near zero.", "At Cu and Ga, a coarser mesh of k-points may change the gradient by up to a quarter, or by 0.04 × 10²¹ V/m² where it is small.", "Where the asymmetry is near 1, Vzz's sign and axis say little."]}, "run_times": {"this_property": ["r²SCAN single point with electric field gradients (11 atoms, 1,152 k-points): 33 s on 16 vCPUs (Intel Xeon).", "r²SCAN single point with electric field gradients on a coarser k-mesh as a check (11 atoms, 486 k-points): 58 s on 4 vCPUs (Intel Xeon).", "r²SCAN single point (11 atoms, 504 k-points): 15 s on 16 vCPUs (AMD EPYC).", "Together these used 17 vCPU-minutes."]}}